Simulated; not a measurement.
{"formula": "PdAu6In", "space_group": "Amm2", "property": "optical response and colour of a metal", "method": {"name": "r²SCAN", "program": "dft", "known_error": "In our tests on 21 metals, its reflectance near 633 nm missed the measured one by 4 percentage points in the median, but by 19 to 28 in copper, TiN and AuAl₂, and in an earlier test by 38 in VN."}, "notes": ["The spectrum is that of independent particles, without local fields or spin–orbit coupling. The free electrons' damping isn't calculated, but taken as 0.1 eV. The transitions between bands are smeared by 0.1 eV, and their lifetimes, which would smooth peaks and dips, are left out.", "A reflectance is a flat surface's at normal incidence, and the colour is that of its mirror reflection in daylight. They and ε are means over polarisations. The film is free-standing and has that mean ε, and the sunlight is AM1.5G. The sphere is far smaller than the wavelength, and a value for a range is a mean over photon energy.", "r²SCAN puts the filled d bands of Au too high, so any transitions from them begin too low, in a true metal by some tenths of an eV.", "The lowest plasmon is taken as the first energy at which ε₁ rises through zero with an ε₂ under 2, or under 5 if that zero is sharp."], "values": {"unscreened_plasma_energy_of_free_electrons_eV": 6.79, "least_unscreened_plasma_energy_over_polarisations_eV": 5.93, "polarisation_of_plasmon_and_onset": "along a", "lowest_plasmon_eV": null, "interband_onset_eV": null, "reflectance_percent": {"450 nm": 53, "550 nm": 64, "633 nm": 70, "650 nm": 72}, "permittivity_at_633_nm": {"ε1": -12, "ε2": 12}, "interband_ε2": {"0.5 eV": 49, "0.75 eV": 45, "1 eV": 33, "1.25 eV": 27, "1.5 eV": 17, "2 eV": 11, "3 eV": 7.8, "5 eV": 5.1}, "plasmonic_quality_−ε1/ε2_at_633_nm": 1.1, "colour_CIELAB": {"L*": 84, "a*": 1, "b*": 10, "C*": 10}, "sunlight_absorbed_by_an_opaque_piece_percent": 27, "daylight_through_a_10_nm_film_percent": 35, "width_of_hyperbolic_range_eV": 0.0, "absorption_of_a_small_sphere_in_water_um2_per_um3": {"400 to 700 nm": 25, "700 to 1350 nm": 2.9}, "mean_interband_ε2_from_800_to_2500_nm": 33}, "structure": {"cell": {"a": 4.858, "b": 5.741, "c": 10.06}, "sites": [["Pd", "2a", 0, 0, 0], ["Au", "2b", 0.5, 0, 0.1619], ["Au", "2b", 0.5, 0, 0.6638], ["Au", "4d", 0, 0.25, 0.2494], ["Au", "4e", 0.5, 0.2468, 0.9139], ["In", "2a", 0, 0, 0.4984]], "relaxed_in": "r²SCAN", "starting_structure": "a calculated one from the Alexandria database"}, "ground_state": {"method": "r²SCAN", "program": "dft", "energy_above_hull_meV_per_atom": 22, "magnetic_order": "none"}, "notes_on_the_results": {"notes": ["The free electrons' plasma energy is 6.79 eV (7.7 along a, 6.6 along b and 5.9 along c). The plasmon is given for light polarised along a, where the crystal conducts best. That polarisation's ε₁ first rises through zero at 5.48 eV, but with an ε₂ of 4.6 that is too damped to count as a plasmon. With such a loss a zero counts only if its width is under a fifth of its energy, and this one's width is more than that energy. That polarisation has no plasmon up to 24 eV.", "For light polarised along a, the ε₂ of the transitions between bands is already over 1 at 0.3 eV, the lowest energy that is looked at, so no onset is given.", "At 633 nm, depending on the polarisation, it reflects 65% along a, 74% along b and 73% along c, a contrast of 10 points by the unrounded values.", "The absorption of a small sphere of it in water has no strong, clear peak between 0.5 and 5 eV, but rises to 75 μm² per μm³ by 5 eV. The sphere's plasmon needs ε₁ near −3.5 and a small ε₂.", "From 7.32 eV to 8 eV, the highest that is looked at, ε₁ is negative for one polarisation and positive for another, and that is the widest of several such stretches. But to count as hyperbolic it has to be larger in size than ε₂ in both, and no such range is 0.05 eV wide. Within that stretch it comes nearest at 7.75 eV, where ε is 0.12 + 3.8i along a, 0.01 + 4.0i along b and −0.13 + 4.1i along c."]}, "run_times": {"this_property": ["r²SCAN single point with independent-particle optics (8 atoms, 480 k-points, 240-point k-mesh for the optics, 121 bands, k·p interpolation between the k-points): 2.3 min on 4 vCPUs (AMD EPYC)."]}}